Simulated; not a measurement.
{"property": "migration barrier, by several methods", "host": "LiTaO3", "host_structure": "rhombohedral", "defect": "interstitial Ag", "charge": 1, "unpaired_electrons": 0, "definition": "The highest point of the lowest path that was found on which the guest can travel without end in at least one direction, counted from the defect's lowest form (a form is a relaxed local minimum), at a fixed charge and spin. As for diffusion in equilibrium, the path needn't pass through that form, though a guest that starts there has to get out of it first. The guest may take a host atom's site while that atom stays beside it (within 3.3 Å for the lowest form, unless the path has a lower one, and about 4.7 Å on the way, or 0.3 Å more in the larger cell). It leaves out the energy to form the defect, and any trapping at others. That path is r²SCAN's, for travel in all three dimensions, to within about 0.05 eV. A rough first look in r²SCAN tried the charges +2, +1 and 0. This one was taken as the lowest of those over part of the gap. It needn't be the stable one at a given Fermi level.", "in_every_method": "The structures are r²SCAN's, in fixed supercells on the host's r²SCAN lattice, and the other methods' values are at those. A method shares the doubts of those that it builds on. There is no zero-point, thermal or spin–orbit term, and the two functionals have no added dispersion term. The values are for supercells with no spin polarisation, and a state with opposite moments on two parts of the defect can be lower. A charged cell has a uniform background, and no correction, which would nearly cancel in a barrier.", "check_against_measurements": "The only measured barriers of interstitials in oxides were of H, Li and He in TiO₂, SnO₂ and In₂O₃. The methods agreed far better with each other than with those. The search can miss a lower form or path, which no later method would mend, and a measured barrier can include trapping or be along a harder direction.", "methods": [{"method": "r²SCAN", "program": "dft", "how": "Plane-wave PAW DFT, on the host's r²SCAN lattice, with the supercell fixed and all atoms free. Forms were relaxed from many starts and joined by climbing-image elastic bands, in r²SCAN at 420 eV, in 80 sites with one mean-value k-point. The search then went on from its low forms and hops in 250 sites with the Γ point. In all it took 93 relaxations and 74 bands in r²SCAN. r²SCAN's barrier is from single points on the deciding structures, at 520 eV with one mean-value k-point. Those runs were made earlier, and aren't among the times below.", "known_error": "It missed 5 measured barriers in oxides by 0.42 eV on average (at worst 1.16 too low).", "barrier_eV": 1.98}, {"method": "HSE06", "program": "dft", "how": "r²SCAN's value, plus the change from r²SCAN to HSE06 in self-consistent single points, in 80 sites at 520 eV with one mean-value k-point.", "known_error": "It missed 5 measured barriers in oxides by 0.44 eV on average (at worst 1.17 too low).", "barrier_eV": 2.03}, {"method": "RPA+ on r²SCAN's orbitals", "program": "dft", "how": "r²SCAN's value, plus the change from r²SCAN to exact exchange with random-phase correlation and a local short-range correction, evaluated once on r²SCAN's orbitals. That is for the whole cell of 80 sites at 500 eV, without the cores' correlation, at the one k-point (½, ½, 0).", "known_error": "It missed 5 measured barriers in oxides by 0.47 eV on average (at worst 1.16 too low). Another k-point moved its change by up to 0.24 eV in a test with a small gap, and by 0.03 or less in four others.", "barrier_eV": 2.05, "each_run_with_its_scf": ["12.8 minutes on 32 vCPUs, with 19 GiB", "9.9 minutes on 32 vCPUs, with 19 GiB"]}, {"method": "RPA+ on HSE06's orbitals", "program": "dft", "how": "HSE06's value, plus the change from HSE06 to exact exchange with random-phase correlation and a local short-range correction, evaluated once on HSE06's orbitals. That is for the whole cell of 80 sites at 500 eV, without the cores' correlation, at the one k-point (½, ½, 0).", "known_error": "It missed 5 measured barriers in oxides by 0.47 eV on average (at worst 1.16 too low). Other k-points moved its change by up to 0.05 eV in five hops in Si and Ge.", "barrier_eV": 2.08, "each_run_with_its_scf": ["16.7 minutes on 32 vCPUs, with 28 GiB", "16.4 minutes on 32 vCPUs, with 28 GiB"]}, {"method": "CCSD(T) embedded in RPA+", "program": "dft", "how": "The value in RPA+ on HSE06's orbitals, plus the change when coupled cluster with singles, doubles and perturbative triples replaces it for a region around the defect, in the same cell and at the same k-point. It keeps about 8 to 11 virtual natural orbitals for each occupied one, with an MP2 correction for more. The rest of the crystal stays in RPA+.", "known_error": "It missed 5 measured barriers in oxides by 0.46 eV on average (at worst 1.13 too low). A larger region or more virtual orbitals moved it by up to 0.03 eV in five simple closed-shell hops.", "why_null": "It wasn't run, since a region of whole shells, with all the nearest neighbours of the atoms that change, would have over about 48 occupied orbitals, the limit that was set for these machines' memory.", "barrier_eV": null}], "structures": {"about": "r²SCAN's places in the smaller cell, in Å, of the atoms near the change, at the minimum and then at the saddle, where like atoms are paired by nearness. The saddle needn't lie beside the minimum, so the arrows needn't show a single hop, and an atom's periodic image may be nearer to the guest than the place that is shown.", "unit_cell_ang": [[5.137, 0.0, 0.0], [-2.568, 4.449, 0.0], [0.0, 0.0, 13.802]], "supercell_ang": [[-5.137, 8.897, 0.0], [5.137, 8.897, 0.0], [-5.137, -2.966, -9.201]], "atoms": ["Ag 0.00 0.00 0.00 → 1.30 -0.73 1.15", "Li -2.58 1.50 -1.19 → -0.15 0.12 -0.78", "Li 2.56 -1.49 1.80 → 2.68 -1.54 3.14", "O 4.50 -1.50 2.45 → 4.49 -1.50 2.48", "O -0.74 1.51 -2.19 → -0.62 1.46 -2.15", "O -2.18 0.02 0.16 → -1.89 -0.05 0.15", "O 1.20 -1.81 0.20 → 0.81 -2.04 -0.29", "O 1.55 -3.11 2.50 → 1.55 -3.14 2.44", "O 1.66 0.24 2.44 → 1.74 0.46 2.74", "O -3.43 3.11 -2.14 → -3.45 3.19 -2.16", "O -3.50 -0.05 -2.17 → -3.58 -0.13 -2.14", "Li -2.54 1.52 -3.26 → -2.53 1.49 -2.79", "O -1.58 2.74 0.13 → -1.56 2.81 0.13", "O -4.16 1.75 0.15 → -4.18 1.68 0.13", "O -0.96 -1.26 -2.19 → -0.98 -1.22 -2.18", "O 3.24 -2.97 4.76 → 3.19 -2.93 4.68", "O 1.04 1.91 0.16 → 0.97 1.74 0.17", "O 1.60 -0.16 -2.19 → 1.54 -0.17 -2.18", "O 3.56 -0.13 4.76 → 3.58 -0.19 4.71", "O 0.94 -1.26 4.74 → 1.01 -1.26 4.72", "O 3.53 -2.76 0.10 → 3.49 -2.72 0.09", "O 3.23 -0.02 0.12 → 3.21 0.09 0.04", "Ta -2.62 1.55 1.33 → -2.54 1.49 1.11", "O -0.62 -1.48 2.42 → -0.66 -1.56 2.52", "Ta 2.56 -1.46 5.73 → 2.61 -1.45 5.81", "Ta 0.00 -2.99 1.12 → -0.09 -3.08 1.11", "Ta 2.64 1.50 1.12 → 2.68 1.64 1.12", "Ta -0.01 0.03 -3.47 → -0.02 0.05 -3.54", "Ta 0.03 0.01 3.43 → -0.05 0.03 3.50", "Ta 2.61 -1.46 -1.23 → 2.60 -1.47 -1.26", "Ta -0.01 3.02 -1.20 → 0.03 3.00 -1.17", "Ta -2.58 -1.47 -1.20 → -2.58 -1.44 -1.17", "Ta 2.59 -4.37 3.46 → 2.58 -4.45 3.40", "Ta -5.14 3.00 -1.20 → -5.08 2.98 -1.20", "Li 5.16 -2.95 4.09 → 5.14 -2.92 4.09", "Ta 5.10 0.01 3.46 → 5.19 0.04 3.42", "O -0.97 1.37 2.47 → -0.97 1.32 2.43", "Li -5.12 0.04 -0.47 → -5.14 0.03 -0.49", "Ta 5.12 -2.93 1.09 → 5.09 -2.90 1.10", "Li -2.56 4.48 -0.47 → -2.56 4.48 -0.46", "Li 0.02 -2.97 4.13 → 0.03 -2.93 4.10", "O -1.62 -2.71 0.13 → -1.72 -2.77 0.19", "O 4.21 -4.21 2.45 → 4.20 -4.21 2.43", "Li 2.58 1.55 4.13 → 2.53 1.49 4.22"]}, "run_times": ["r²SCAN single point, in the DFT code, 2 runs (81 atoms): 10 s each on 16 vCPUs (AMD EPYC).", "HSE06 single point, in the DFT code, 2 runs (81 atoms): 30 to 33 s each on 16 vCPUs (AMD EPYC).", "RPA+ single point on r²SCAN's orbitals, in the DFT code, 2 runs (81 atoms): 596 to 772 s each on 32 vCPUs (AMD EPYC).", "RPA+ single point on HSE06's orbitals, in the DFT code, 2 runs (81 atoms): 983 to 1,004 s each on 32 vCPUs (AMD EPYC)."]}